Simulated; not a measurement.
{"formula": "Cs3B6H12Se4Br", "space_group": "P6_3mc", "property": "point defect", "of": {"defect": "N on Se's site", "site": ["Se", "6c", 0.2258, 0.7742, 0.5969]}, "method": {"name": "r²SCAN supercell at one k-point, searched from several starting structures in PBEsol, corrected for its size, and set against HSE06's band edges", "program": "VASP 6.6.1, with our DFT code for the band edges and the permittivity, our DFT code for the search for higher spins, and pydefect 0.10.1 for the correction", "known_error": "Twenty-four acceptors' levels were 0.26 eV from measured ones on average, and mostly too deep; formation energies were 0.5 eV off for Schottky and Frenkel pairs, nearly all in halides, and a like calculation of neutral oxygen vacancies was 0.8 eV off."}, "notes": ["Charges from +1 to −1 were calculated, in a supercell of 104 atoms whose images lie 10.7 Å apart. There, at one mean-value k-point, away from Γ, VASP relaxed nine defect structures with PBEsol, and then, with r²SCAN, the best at each charge that the defect held. A relaxation stops, often at its first step in the second functional, once it is predicted to gain under 4 meV more in the first or 8 meV in the second, and that gain is counted. One that runs out of steps may have up to 50 meV left. The size correction (after Kumagai and Oba) uses a static permittivity of 5.4 to 5.9 by axis. Of two sites it is on the one that is lowest at a charge of −1, by 0.27 eV in PBEsol. Its other charges were started only there, and on another site its levels may differ.", "The remaining notes are on the crystal's structure and ground state.", "The gap in r²SCAN is typically 20 to 30% too narrow, by our tests."], "caution": "Some of these results are doubtful; see the notes after them.", "structure": {"cell": {"a": 10.721, "c": 8.887}, "sites": [["Cs", "6c", 0.1558, 0.8442, 0], ["B", "6c", 0.2308, 0.7692, 0.3657], ["B", "6c", 0.4363, 0.5637, 0.6689], ["H", "6c", 0.4338, 0.5662, 0.8046], ["H", "6c", 0.4963, 0.5037, 0.6174], ["H", "12d", 0.1076, 0.4044, 0.3236], ["Se", "2b", "1/3", "2/3", 0.2765], ["Se", "6c", 0.2258, 0.7742, 0.5969], ["Br", "2a", 0, 0, 0.254]], "relaxed_in": "r²SCAN", "starting_structure": "a calculated one from the Materials Project"}, "values": {"host_band_gap_eV": 5.62, "stable_charges": null, "transition_levels": [{"charges": "+1/0", "above_valence_band_eV": null, "below_conduction_band_eV": null}, {"charges": "0/-1", "above_valence_band_eV": 2.33, "below_conduction_band_eV": 3.29}], "formation_energy_with_fermi_level_at_valence_band_top_eV": {"+1": null, "0": 2.25, "-1": 4.58}, "formation_energy_with_fermi_level_in_mid_gap_eV": 1.77, "growth_for_these_energies": {"chemical_potentials_from_elements_at_0_K_eV": {"N": -2.36, "Se": -0.09}, "in_equilibrium_with": ["solid CsBr from the Materials Project", "solid Cs₃(B₁₂H₁₂)Br from the Materials Project", "solid BN from the Materials Project", "solid BSe₂ from the Materials Project", "solid Cs₄B₉Se₉ from the Materials Project"]}, "unpaired_electrons": {"+1": 0, "0": 1, "-1": 0}, "capture_of_a_carrier": {"charge_before": 0, "captures": "electron", "zero_phonon_line_eV": 3.29, "relaxation_energy_eV": 0.65, "mean_phonon_energy_meV": 83, "huang_rhys_factor": null, "classical_barrier_to_nonradiative_capture_eV": null, "emission_peak_if_radiative_eV": 2.64, "emission_width_at_300_K_eV": 0.57}}, "ground_state": {"method": "r²SCAN", "program": "our DFT code", "energy_above_hull_meV_per_atom": 0, "magnetic_order": "none"}, "notes_on_the_results": {"notes": ["Aligned by the mean electrostatic potential, HSE06's valence-band top lies 0.38 eV below r²SCAN's, and its conduction-band bottom 0.23 eV above r²SCAN's, whose gap is 5.01 eV with the supercell's settings. Unless it is said below, a deep level stays put while those edges move, so its depth changes by that edge's shift.", "At a charge of −1, it has 3 B at 1.48 Å, where Se had 3 B at 2.06 Å, and lies 0.4 Å off the site. At a charge of 0, with one unpaired electron and 43% of the atoms' spin on one N, it has 3 B at 1.50 Å, where Se had 3 B at 2.06 Å, and lies 0.6 Å off the site. At a charge of +1, it has 3 B at 1.49 Å, where Se had 3 B at 2.06 Å, and lies 0.6 Å off the site.", "By these energies the crystal can't form from Br₂ and H₂ at 1000 K and 1 bar (−1.08 eV for Br and −0.71 eV for H), so the growth that needs the least of those gases is taken, whether or not it is the best.", "Where a closed shell's last filled and first empty orbitals lay close in energy and were at least partly localised, our DFT code relaxed it in r²SCAN both without spin and as a triplet. For the charge of +1, where they lay 0.08 eV apart, the triplet lies 0.56 eV higher than the closed shell once the spread carriers have moved with the band edges (0.17 eV higher before). No state with opposed spins and no net moment was sought.", "At a charge of 0 the defect can capture an electron from the conduction-band bottom, which frees 3.29 eV. The atoms then move, by 5.1 amu^½ Å in mass-weighted distance, and give 0.65 eV to phonons, so the emission peaks at 2.64 eV. Of that relaxation, 0.22 eV is the correction for the cell's size, mostly for the ions' polarisation beyond it. The motion and its forces are only those within the cell. By the forces that set off that motion, the phonons' mean energy is 83 meV. That makes the band 0.55 eV wide at half its height in the cold, and 0.57 eV at 300 K. The classical barrier to capture and the Huang–Rhys factor are too sensitive to the small forces that were left on the initial structure to be given. Any error in HSE06's gap passes into these energies. Stiff modes rule the phonons' mean energy, and far softer ones the atoms' motion, so a Huang–Rhys factor made from that energy couldn't be trusted. The electron is taken from its band's edge, though by this method it first traps itself in this crystal, by 0.77 eV, which would lower the zero-phonon line by as much. In our tests in GaN, this method's emission peaks were 0.15 to 0.9 eV too low.", "This method gives each carrier all of its band edge's move from r²SCAN to HSE06, or none of it, though a carrier may really take a part. Carriers that several atoms near the defect share are given none, which may leave the calculated state too low at a charge of +1. So the energy at a charge of +1 turns on that, and isn't settled. That leaves the list of stable charges and the level (+1/0) unsettled.", "These numbers aren't settled, and are only for information. The charges that came out stable are +1, 0 and −1. With the Fermi level at the valence-band top, the formation energy came out at 1.74 eV at a charge of +1. Counted from the valence-band top, the runs put the level (+1/0) at 0.50 eV.", "With the Fermi level less than 1.04 eV below the conduction-band bottom its energy is below zero, so it would form until it had pushed the Fermi level back.", "By this method, the last hole at a charge of +1 is bound hardly more deeply, if at all, than one that traps itself in the perfect crystal, which gains 0.59 eV with its self-interaction avoided. So it may belong or pass to the host, and that charge may not be stable. Only the nearest neighbours are listed, so longer bonds may be left out. HSE06 often makes so wide a gap too narrow, by a few tenths of an eV or, in the widest, by over 2 eV, so levels may lie further from one edge or both than is given, and one just inside the true gap may be missed. The edges' error also passes into the formation energies of charged states, and of those with a shallow or localised carrier."]}, "run_times": {"this_property": ["Our DFT code, r²SCAN single point (52 atoms, 3×3×3 k-mesh): 54 s on 4 vCPUs (Intel Xeon).", "Our DFT code, HSE06 single point with band energies (52 atoms, 12 k-points, bands at 2 k-points): 2.2 min on 32 vCPUs (AMD EPYC).", "Our DFT code, r²SCAN single point with band energies (52 atoms, 36 k-points, bands at 4 k-points): 12 s on 16 vCPUs (AMD EPYC).", "Our DFT code, r²SCAN DFPT Γ-point phonons, permittivity and Born charges with their ground state (52 atoms, 3×3×3 k-mesh, further k-points of its own for the field's response): 4.3 min on 16 vCPUs (Intel Xeon).", "pydefect, finite-size charge corrections, 11 runs: 2 to 3 s each on 4 vCPUs, summing to 25 s.", "Our DFT code, r²SCAN relaxation of a supercell's atoms, to compare its spins, 2 runs (104 atoms, 1 k-point): 3.9 min (3 steps) and 16 min (spin-polarised, 5 steps) on 4 vCPUs (Intel Xeon).", "Its runs, timed or not, include those on the perfect crystal, and any on an element, but not those behind its hull of competing phases."]}}